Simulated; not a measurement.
{"formula": "LuCuSb2", "space_group": "P4/nmm", "property": "Seebeck coefficient against doping and temperature", "of": {"carriers": "electrons"}, "method": {"name": "Boltzmann equation at a constant relaxation time, on r²SCAN's bands with spin–orbit coupling", "program": "The DFT code and BoltzTraP2 26.3.1", "known_error": "In our tests on six undoped semimetals at 300 K, it had the wrong sign in four, and missed the measured coefficients by 9 to 177 μV/K. In later tests with the DFT code on ScAs and WSi₂, whose bands overlap by over 1 eV, it had the right signs, and missed their small coefficients by up to 7 μV/K. Our only test on a doped crystal whose bands overlap by over 0.1 eV in r²SCAN was Cu₃SbSe₄, which is really a semiconductor, and there it missed measured coefficients by up to 340 μV/K."}, "notes": ["Each mass is that of one parabolic band with as many electrons and the same conductivity or Seebeck coefficient. Those are of the electrons alone, and count the undoped crystal's own among them.", "The values without an axis are for grains of all orientations side by side.", "While one sign of carrier conducts, the coefficient depends on how the relaxation time changes with energy, and not on its length. The second set of values has scattering in proportion to the density of states, which in doped crystals missed measurements by more, nearly always falling short, and sometimes had the wrong sign. Among undoped semimetals it had the measured sign in CoSi, NbP, NbAs, TaAs and ScAs, but on r²SCAN's bands not in Fe₂VAl.", "Doping only moves the Fermi level in the static crystal's bands, which is crude at 10²¹ per cm³. Phonon drag and polarons are left out, and whether the crystal can be so doped or so heated isn't calculated."], "caution": "Some of these results are doubtful; see the notes after them.", "values": {"seebeck_coefficient_microvolt_per_K": null}, "structure": {"origin_choice": 2, "cell": {"a": 4.222, "c": 9.873}, "sites": [["Lu", "2c", 0.25, 0.25, 0.2533], ["Cu", "2a", 0.75, 0.25, 0], ["Sb", "2b", 0.75, 0.25, 0.5], ["Sb", "2c", 0.25, 0.25, 0.8372]], "relaxed_in": "r²SCAN", "starting_structure": "a calculated one from the Materials Project"}, "ground_state": {"method": "r²SCAN", "program": "dft", "energy_above_hull_meV_per_atom": 37, "magnetic_order": "none"}, "notes_on_the_results": {"notes": ["The interpolation misses further points by about 16 meV, which is more than our check allows. So the figures are only a guide, and aren't counted as this crystal's values.", "The undoped crystal's own electrons and holes change the coefficient by 10 μV/K or more up to 10²¹ per cm³ at 300 K, up to 10²¹ at 600 K and up to 10²¹ at 900 K, and the second set's often at heavier doping and lower temperature too. Those values hang on the overlap, and on giving electrons and holes the same relaxation time. r²SCAN can close a real gap.", "The bands have an overlap of 0.97 eV, against an overlap of 1.00 eV without spin–orbit coupling. A narrow gap or an overlap can change much with the method, and these results with it.", "Within 0.3 eV of their bottom, the conduction bands have minima at a point near k = (0.45, 0, 0.06) (8 valleys) and at a point near k = (0.19, 0.19, 0.5) (4 valleys, 0.28 eV higher). Here k is in the reciprocal axes of the conventional cell. Valleys with a barrier of under 15 meV between them count as one.", "BoltzTraP2 interpolated the bands from 673 k-points that symmetry leaves distinct, and misses further points in and around the overlap by about 16 meV.", "If the real crystal has a gap, even HSE06 may leave it too narrow or closed, since the structure was relaxed without one, which can move the bonds that set it.", "The undoped values hang on the overlap, and the coefficient above all on the assumption that electrons and holes have the same relaxation time. At 300 K the two sets disagree even in its sign, so the bands alone don't settle it.", "The highest power factor is sought among the dopings of 10¹⁷ to 10²¹ per cm³ that give the coefficient the carriers' own sign, and leave the Fermi level within 0.5 eV of the overlap. At 300, 600 and 900 K it is still rising at one of those limits. At 300, 600 and 900 K its coefficient is under 100 μV/K in size, so the carriers' own conduction of heat would leave a poor thermoelectric."]}, "run_times": {"this_property": ["r²SCAN+SOC single point with band energies, 5 runs (8 atoms, 294 k-points): from 20 s (bands at 40 k-points) to 49 s (bands at 255 k-points) on 16 vCPUs (AMD EPYC), summing to 3.0 min.", "BoltzTraP2, band interpolation and Boltzmann transport (8 atoms, 9 bands, 673 irreducible k-points): 18 s on 4 vCPUs (Intel Xeon).", "BoltzTraP2, band interpolation and search for valleys (8 atoms, 9 bands, 673 irreducible k-points): 15 s on 4 vCPUs (Intel Xeon).", "Together these used 50 vCPU-minutes."]}}